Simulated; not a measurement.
{"material": "amorphous Al₄₆Zr₃₈Hf₁₆ oxide", "nominal_atomic_percent": {"Al": 16.61, "Hf": 5.78, "O": 63.9, "Zr": 13.72}, "how_its_cells_were_made": "The learned potential PET-MAD-S 1.6 cooled 6 melts of about 99 atoms (starting temperature 3300 to 4300 K) at 73 to 94 K/ps, with its pressure corrected to DFT's, to 45% of their starting temperature, and then to 300 K in a few ps. VASP, in r²SCAN+rVV10 without spin, then relaxed each glass's atoms and volume at 0 K. Springs kept the hot anions from pairing. So fast a quench leaves more disorder than a real glass has, and the composition may really crystallise or unmix.", "cell": "Number 2 of 6. One cell's values scatter about the glass's.", "atoms_in_the_cell": {"Al": 16, "Hf": 6, "O": 62, "Zr": 13}, "structure": {"method": "A learned potential's quench, last relaxed in r²SCAN+rVV10 by our DFT code.", "cubic_cell_side_angstrom": 10.405, "positions_angstrom": {"Al": [[3.44, 9.17, 9.92], [4.7, 1.46, 4.03], [5.47, 6.52, 8.86], [1.58, 8.54, 7.37], [9.2, 10.23, 7.58], [0.73, 3.08, 7.33], [6.59, 4.89, 3.41], [0.03, 1.82, 10.02], [6.06, 0.76, 9.07], [10.18, 6.93, 0.25], [1.8, 5.43, 6.79], [5.47, 2.04, 6.78], [2.49, 0.97, 8.19], [6.13, 8.6, 10.29], [3.48, 8.89, 4.7], [3.88, 3.82, 8.18]], "Hf": [[6.99, 5.46, 0.59], [8.39, 7.32, 7.88], [1.74, 9.13, 2.07], [9.0, 5.19, 5.53], [0.6, 0.04, 5.27], [8.83, 7.84, 3.7]], "O": [[7.09, 7.22, 9.72], [8.72, 1.39, 0.52], [6.87, 1.99, 7.99], [8.23, 3.85, 0.3], [0.03, 9.19, 6.92], [1.48, 6.86, 7.66], [1.87, 1.69, 9.69], [0.38, 0.28, 1.42], [6.31, 6.98, 7.24], [7.1, 10.01, 10.01], [6.12, 4.06, 1.89], [2.26, 9.23, 5.86], [8.82, 7.19, 5.81], [0.42, 4.43, 6.15], [9.94, 2.92, 8.64], [2.38, 9.6, 8.52], [4.02, 5.71, 8.2], [6.48, 4.89, 9.07], [4.95, 6.17, 0.32], [3.52, 2.59, 4.6], [3.12, 8.02, 3.22], [5.28, 1.24, 2.35], [9.88, 0.28, 9.11], [0.97, 3.96, 3.27], [9.57, 5.96, 3.67], [2.01, 0.14, 3.62], [9.58, 7.97, 9.39], [2.74, 7.72, 0.43], [4.56, 7.75, 5.56], [0.81, 5.53, 0.34], [7.76, 9.21, 7.51], [7.71, 0.99, 3.02], [6.93, 5.32, 5.09], [4.78, 10.09, 4.41], [8.78, 5.38, 7.69], [9.03, 0.67, 6.06], [0.09, 8.19, 1.4], [3.91, 2.03, 7.81], [5.49, 0.18, 7.19], [0.23, 2.89, 1.09], [3.05, 5.42, 1.91], [4.47, 0.25, 9.66], [6.63, 6.48, 2.51], [4.83, 8.24, 9.15], [6.11, 1.89, 5.09], [8.23, 3.71, 3.28], [8.05, 8.93, 2.05], [10.28, 1.69, 4.18], [2.94, 2.61, 2.11], [8.36, 3.35, 6.25], [3.7, 3.77, 10.0], [5.16, 3.86, 6.84], [2.11, 4.07, 7.9], [10.32, 9.01, 4.01], [7.15, 8.88, 4.52], [2.93, 10.24, 1.0], [2.95, 5.38, 5.47], [8.85, 6.15, 1.11], [5.89, 2.09, 10.35], [1.3, 1.44, 6.88], [5.38, 8.67, 1.5], [4.81, 5.31, 3.83]], "Zr": [[3.84, 1.84, 0.47], [6.39, 9.84, 2.87], [5.04, 5.7, 5.94], [7.98, 3.64, 8.44], [4.53, 6.82, 2.22], [7.19, 2.31, 1.45], [9.17, 9.77, 0.47], [9.89, 4.54, 1.96], [1.13, 1.83, 2.6], [2.81, 5.61, 10.28], [2.93, 4.24, 3.67], [6.08, 8.97, 6.29], [8.27, 1.99, 4.76]]}}, "density": {"method": "The volume that VASP's r²SCAN+rVV10 gave after the learned potential's quench.", "known_error": "It was 4% from the measured density (root mean square) in 45 oxide glasses and dense films.", "g_per_cm3": 5.43}, "thermal_conductivity": {"method": "Calculated by the harmonic theory of Allen and Feldman, in r²SCAN+rVV10 without spin, by our plane-wave PAW DFT code. That relaxed the cell's atoms again at its volume, to 0.003 eV/Å, and found its force constants by perturbation theory, at 500 eV and Γ. They were interpolated to 4×4×4 wavevectors, with the long-ranged forces of the Born charges. A mode's diffusivity sums its couplings to the others by the heat flux, and we gave that sum's delta function a Gaussian's standard deviation of 1.3 meV, which is four spacings of the lower half of the modes. The modes have Bose–Einstein statistics, and the structure is frozen at every temperature. Anharmonicity, the long free paths of sound waves, any electrons' heat and a film's interfaces are left out.", "known_error": "It usually reads low, and it failed its check on films. For about 55 bulk oxide glasses at room temperature, it gave a median 0.8 of the measured value, and 0.65 to 1.1 for eight in ten. About a quarter of those were measured as diffusivities, which we multiplied by our own heat capacities. For 19 oxide and nitride films the median was 0.8 too, but that range was 0.5 to 1.6, and it predicted the changes between one laboratory's films no better than assuming none. In–Zn and In–Ga–Zn oxides read 0.45 to 0.75, and no oxide of Hf or Zr could be checked. Other temperatures are nearly unchecked, and the cold values can be much lower still, as Si₃N₄'s was at 100 K.", "at_300_k_w_per_m_k": 1.03, "along_x_y_and_z_at_300_k_w_per_m_k": [0.952, 1.16, 0.981], "by_temperature_w_per_m_k": {"100 K": 0.44, "150 K": 0.658, "200 K": 0.823, "250 K": 0.944, "300 K": 1.03, "400 K": 1.14, "500 K": 1.21, "600 K": 1.25}}, "dielectric_response": {"method": "Perturbation theory in r²SCAN+rVV10 by our DFT code, on a shifted 2×2×2 mesh, with the ions' part from the harmonic modes at Γ. One soft mode can dominate that part in a cell.", "known_error": "These weren't themselves checked against measurements. In 356 oxide cells both constants were a median 2% above those of a method in VASP, whose static constant erred by about 25% against measured oxides. That one was 1.6 to 1.8 times too high for five of nine films with much La or Zr, and only 0.4 to 0.6 of the four highest measured constants, those of Nb₂O₅, SrTa₂O₆, LaLuO₃ and a bismuth borate.", "electronic_dielectric_constant": 3.92, "static_dielectric_constant": 19.6, "mean_born_charges_e": {"Al": 2.97, "Hf": 4.81, "O": -2.28, "Zr": 4.98}}, "run_times": ["r²SCAN+rVV10 relaxation, perturbation theory with a field and Allen–Feldman sums in our DFT code (97 atoms): 441 s on 16 vCPUs (AMD EPYC)."]}